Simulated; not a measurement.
{"formula": "InSb", "space_group": "P4_2/mnm", "property": "band gap", "method": {"name": "HSE06, without phonons or spin–orbit coupling, but for the values that name the coupling", "program": "dft", "known_error": "In our tests on 27 semiconductors to which it gave under 1 eV, HSE06 missed the measured gap by 0.2 eV on average."}, "notes": ["The change that spin–orbit coupling makes to the gap is from HSE06 made self-consistent with it.", "The gap with the coupling is the one to compare with measurement.", "In our tests on 16 gaps under 4 eV, HSE06 with the coupling was 0.2 eV narrower than measured on average, and it can be 1 eV narrower in an ionic crystal."], "caution": "Some of these results are doubtful; see the notes after them.", "structure": {"cell": {"a": 7.958, "c": 4.626}, "sites": [["In", "4f", 0.1761, 0.1761, 0], ["Sb", "4g", 0.1822, 0.8178, 0]], "relaxed_in": "r²SCAN+rVV10", "starting_structure": "a calculated one from the Alexandria database"}, "values": {"band_gap_eV": 0.41, "gap_type": "direct", "valence_top_at": "Γ", "conduction_bottom_at": "Γ", "least_direct_gap_eV": 0.41, "band_gap_with_spin_orbit_eV": 0.16, "least_direct_gap_with_spin_orbit_eV": 0.16}, "measured": ["Measured on InSb (F-43m): band gap 0.16 eV.", "Measured on InSb (ZnS type, F-43m): band gap 0.17 eV (298 K).", "Measured on InSb (zincblende, F-43m): band gap 0.18 eV (298 K).", "Measured on InSb (zincblende, F-43m): band gap 0.17 eV (300 K).", "Measured on InSb (F-43m): band gap 0.17 eV (298 K, direct).", "Measured on InSb (sphalerite, F-43m): band gap 0.18 eV (at Γ)."], "ground_state": {"method": "r²SCAN+rVV10", "program": "dft", "energy_above_hull_meV_per_atom": 79, "band_gap_eV": 0.18, "band_gap_with_spin_orbit_eV": 0.0, "magnetic_order": "none"}, "notes_on_the_results": {"notes": ["In so narrow a gap the coupling may have inverted the bands, which this calculation doesn't check.", "The remaining notes are on the crystal's structure and ground state.", "The crystal lies 79 meV per atom above another structure of this formula, a measured one (COD 9008853) in space group F-43m."]}, "run_times": {"this_property": ["HSE06 single point, 2 runs (8 atoms): 8 s (16 k-points) and 12 s (54 k-points) on 16 vCPUs (AMD EPYC).", "HSE06 single point with band energies, 4 runs (8 atoms): from 12 s (16 k-points, bands at 3 k-points) to 20 s (45 k-points, bands at 5 k-points) on 16 vCPUs (AMD EPYC), summing to 63 s.", "HSE06+SOC single point (8 atoms, 45 k-points): 1.9 min on 16 vCPUs (AMD EPYC).", "HSE06+SOC single point with band energies, 3 runs (8 atoms, 45 k-points, bands at 5 k-points): 83 to 90 s each on 32 vCPUs (AMD EPYC), summing to 4.3 min.", "Together these used 3.2 vCPU-hours."]}}